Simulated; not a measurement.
{"formula": "Mg(NO3)3", "space_group": "Cc", "property": "surface energy and work function", "of": {"face": "(0 0 1)", "terminations": ["Mg, with O at 0.86 Å beneath it as cut", "3 O, with O at 0.68 Å beneath it as cut"]}, "method": {"name": "r²SCAN on a slab", "program": "dft", "known_error": "In our r²SCAN tests on four faces of Fe and Ni, work functions were 0.25 to 1.0 eV too low, and Fe's mean surface energy matched measurement; other magnets' are untested."}, "notes": ["The slab was started in the crystal's magnetic order, and no other was tried at the face.", "The surface stress is rough: in our test on one face of a metal, it went from 0.8 to 1.9 N/m with the mesh and the thickness.", "The cut breaks 6.4 Mg–O (2.07 to 2.11 Å) bonds per nm², for the two new faces together.", "The slab's two sides differ, so its energy and stress are their means, and any pair of numbers is in the order of the terminations.", "The slab is bare and stoichiometric. A learned potential (PET-OMat) chose its cut and starting positions, from which r²SCAN relaxed it, with its middle held. A reconstruction may have been missed, and no other thickness was tried.", "The remaining notes are on the crystal's structure and ground state.", "r²SCAN can give a metal moments that are too large, or that the real one lacks, and can choose the wrong order."], "caution": "Some of these results are doubtful; see the notes after them.", "structure": {"cell": {"a": 13.819, "b": 6.774, "c": 8.842, "beta": 122.26}, "sites": [["Mg", "4a", 0, 0.2199, 0], ["N", "4a", 0.0671, 0.1684, 0.7185], ["N", "4a", 0.2491, 0.3878, 0.2039], ["N", "4a", 0.432, 0.0399, 0.7252], ["O", "4a", 0.0256, 0.1051, 0.8052], ["O", "4a", 0.0565, 0.0692, 0.5924], ["O", "4a", 0.1179, 0.3276, 0.7572], ["O", "4a", 0.1736, 0.2707, 0.1828], ["O", "4a", 0.2382, 0.5094, 0.582], ["O", "4a", 0.3382, 0.4017, 0.3563], ["O", "4a", 0.3603, 0.0629, 0.1023], ["O", "4a", 0.4681, 0.0029, 0.3857], ["O", "4a", 0.4718, 0.1928, 0.6979]], "relaxed_in": "r²SCAN", "starting_structure": "a calculated one from the Alexandria database", "slab": {"atoms": 52, "thickness_A": 15.0, "surface_cell": {"a": 6.77, "b": 7.7, "gamma": 116.1}}}, "values": {"mean_surface_energy_J_per_m2": 0.16, "work_function_eV": [8.23, 8.03], "mean_tensile_surface_stress_averaged_over_directions_N_per_m": -0.1, "outer_atoms_move_out_from_slab_middle_A": [{"Mg": -1.94}, {"O": {"least": -0.67, "greatest": -0.07}}]}, "ground_state": {"method": "r²SCAN", "program": "dft", "energy_above_hull_meV_per_atom": 94, "magnetic_order": "ferromagnetic", "kind_of_order_is_decided_in_this_method": false}, "notes_on_the_results": {"notes": ["Relaxing moves O atoms by up to 2.8 Å, so the values are of a face that has rearranged, and may no longer end as it was cut.", "The atoms of so soft a crystal can stay where the learned potential left them, with forces under the limit, so the outer atoms' moves are unsure.", "Another cut of this face gives 0.04 J/m², as the mean of its two sides.", "The remaining notes are on the crystal's structure and ground state.", "The magnetic order is undecided, since a rougher run with opposed spins, which are slight within the atomic spheres, ended near or below parallel spins and wasn't followed up.", "The ground state's Fermi level lies about 0.1 eV below a gap of about 3.6 eV, with 2 holes between them for every 26 atoms. The crystal's carriers and moments are those of holes in its anions' p bands. A functional without exact exchange spreads such holes too far, and so can a hybrid on the same symmetric structure. A real crystal would probably trap them, on single anions or in bonds between two, and not be a magnetic metal."]}, "run_times": {"this_property": ["The learned potential PET-OMat, first guess at the structure, which DFT may not use (26 atoms): 14 s on 4 vCPUs (Intel Xeon).", "The learned potential PET-OMat, screening and relaxations of candidate slabs, 4 runs: from 1.9 min (at most 96 atoms, 1 face) to 7.1 min (at most 96 atoms, 10 faces) on 16 vCPUs (AMD EPYC), summing to 18 min.", "r²SCAN relaxation in a fixed cell, 6 runs (52 atoms, 30 k-points, spin-polarised, cell with vacuum): from 4.0 min (13 steps) to 21 min (12 steps) on 16 vCPUs, summing to 53 min.", "r²SCAN single point, 9 runs (spin-polarised): from 1.7 min to 6.1 min (both of those: 52 atoms, 56 k-points, cell with vacuum) on 16 vCPUs, summing to 37 min.", "Together these used 29 vCPU-hours.", "These runs were for 6 cuts of its faces together."]}}